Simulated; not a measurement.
{"formula": "TbMnO3", "space_group": "Pnma", "property": "the electronic permittivity and Born charges in a chosen functional, on the same structure", "method": {"name": "the electrons' response, starting from the crystal as relaxed in r²SCAN+U (U = 1.7 eV on Mn)", "program": "our DFT code", "settings": {"functional": "pbesol"}, "in_general": "Perturbation theory in the chosen functional, with no U, gives the electrons' response to a uniform field, with local fields and exchange and correlation. The structure and magnetic order stay the ground state's, so a difference between functionals is the electrons' alone. Against about 20 crystals' measurements, the mean permittivity in PBEsol was typically 10% high, in r²SCAN 4% high and in HSE06 2% off, more at narrow gaps. Our DFT code, or in a repeat VASP, gives the permittivity and the Born charges, and our own scripts impose the crystal's symmetry and the charges' sum rule, and take square roots for the indices.", "caveats": ["Our PAW files hold the 4f electrons of Tb in the core, as those of a trivalent ion, so its 4f moments and levels are left out unless a method treats that shell by name."]}, "values": {"electronic_permittivity_in_PBEsol": null, "refractive_index_in_PBEsol": null, "birefringence_in_PBEsol": null}, "structure": {"cell": {"a": 5.845, "b": 7.403, "c": 5.287}, "sites": [["Tb", "4c", 0.0832, 0.25, 0.4818], ["Mn", "4a", 0, 0, 0], ["O", "4c", 0.4632, 0.25, 0.6119], ["O", "8d", 0.1741, 0.5534, 0.7029]], "relaxed_in": "r²SCAN+U (U = 1.7 eV on Mn)", "starting_structure": "a measured one from the Crystallography Open Database"}, "notes_on_the_results": {"notes": ["Electronic permittivity: no result. In PBEsol this magnet came out with no gap, or almost none. Its states weren't searched in that functional, so that needn't be the lowest."]}, "run_times": {"this_calculation": ["Our DFT code, PBEsol single point (20 atoms, 160 k-points, spin-polarised): 57 s on 4 vCPUs (Intel Xeon)."]}}